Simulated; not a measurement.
{"formula": "SnO", "space_group": "Pmn2_1", "property": "Seebeck coefficient against doping and temperature", "of": {"carriers": "electrons"}, "method": {"name": "Boltzmann equation at a constant relaxation time, on r²SCAN's bands with spin–orbit coupling and without rVV10", "program": "The DFT code and BoltzTraP2 26.3.1"}, "notes": ["BoltzTraP2 interpolated the bands from 512 k-points that symmetry leaves distinct, and misses further points near the edges by about 1 meV.", "Each mass is that of one parabolic band with as many electrons and the same conductivity or Seebeck coefficient.", "The values without an axis are for grains of all orientations side by side.", "While one sign of carrier conducts, the coefficient depends on how the relaxation time changes with energy, and not on its length. The second set of values has scattering in proportion to the density of states, which in doped crystals missed measurements by more, nearly always falling short, and sometimes had the wrong sign.", "Doping only moves the Fermi level in the static crystal's bands, which is crude at 10²¹ per cm³. Phonon drag and polarons are left out, and whether the crystal can be so doped or so heated isn't calculated.", "The remaining notes are on the crystal's structure and ground state.", "A real form can lie above another if it is made at high pressure or temperature. DFT can also misrank two forms, as r²SCAN puts rutile above anatase, and hcp Co above bcc.", "The gap in r²SCAN+rVV10 is typically 20 to 30% too narrow, by our tests."], "caution": "Some of these results are doubtful; see the notes after them.", "structure": {"cell": {"a": 3.303, "b": 5.757, "c": 4.001}, "sites": [["Sn", "2a", 0, 0.2295, 0], ["O", "2a", 0, 0.8936, 0.2156]], "relaxed_in": "r²SCAN+rVV10", "starting_structure": "a calculated one from the Materials Project"}, "values": {"net_doping_per_cm3": [1e+18, 1e+19, 1e+20, 1e+21], "seebeck_coefficient_microvolt_per_K": {"300 K": [-386, -198, -78, -40], "600 K": [-500, -307, -153, -75], "900 K": [-586, -391, -219, -108]}, "seebeck_coefficient_with_scattering_by_density_of_states_microvolt_per_K": {"300 K": [-332, -149, -24, 3], "600 K": [-420, -226, -66, -3], "900 K": [-480, -284, -108, -17]}, "seebeck_coefficient_by_axis_microvolt_per_K": {"a": {"300 K": [-386, -198, -79, -31], "600 K": [-499, -306, -151, -62], "900 K": [-580, -385, -211, -93]}, "b": {"300 K": [-386, -198, -76, -48], "600 K": [-498, -305, -151, -89], "900 K": [-588, -393, -222, -122]}, "c": {"300 K": [-386, -198, -78, -55], "600 K": [-505, -313, -166, -97], "900 K": [-609, -414, -247, -130]}}, "conductivity_over_relaxation_time_1e18_per_ohm_m_s": {"300 K": [0.078, 0.77, 7.2, 56], "600 K": [0.074, 0.74, 7.0, 54], "900 K": [0.068, 0.68, 6.5, 51]}, "conductivity_over_relaxation_time_by_axis_1e18_per_ohm_m_s": {"a": {"300 K": [0.14, 1.4, 13, 95], "600 K": [0.14, 1.4, 13, 88], "900 K": [0.12, 1.2, 12, 82]}, "b": {"300 K": [0.057, 0.56, 5.2, 40], "600 K": [0.054, 0.53, 5.0, 39], "900 K": [0.049, 0.49, 4.7, 39]}, "c": {"300 K": [0.033, 0.33, 3.0, 34], "600 K": [0.032, 0.31, 3.0, 33], "900 K": [0.031, 0.31, 3.1, 32]}}, "undoped_seebeck_coefficient_microvolt_per_K": {"900 K": -388}, "undoped_seebeck_coefficient_with_scattering_by_density_of_states_microvolt_per_K": {"900 K": -784}, "undoped_seebeck_coefficient_by_axis_microvolt_per_K": {"a": {"900 K": -952}, "b": {"900 K": 58}, "c": {"900 K": 77}}, "undoped_conductivity_over_relaxation_time_1e18_per_ohm_m_s": {"900 K": 0.00034}, "undoped_conductivity_over_relaxation_time_by_axis_1e18_per_ohm_m_s": {"a": {"900 K": 0.00045}, "b": {"900 K": 0.00034}, "c": {"900 K": 0.00022}}, "undoped_carriers_of_each_sign_per_cm3": {"900 K": 3400000000000000.0}, "fermi_level_above_the_conduction_band_bottom_eV": {"300 K": [-0.05, 0.02, 0.16, 0.43], "600 K": [-0.16, -0.03, 0.14, 0.42], "900 K": [-0.3, -0.12, 0.09, 0.39]}, "conductivity_mass_in_electron_masses": {"300 K": [0.36, 0.36, 0.39, 0.5], "600 K": [0.38, 0.38, 0.4, 0.53], "900 K": [0.41, 0.41, 0.43, 0.55]}, "seebeck_mass_in_electron_masses": {"300 K": [0.43, 0.44, 0.58, 1.3], "600 K": [0.52, 0.54, 0.68, 1.3], "900 K": [0.69, 0.7, 0.81, 1.3]}, "highest_power_factor_over_relaxation_time_1e10_W_per_m_K2_s": {"300 K": 8.9, "600 K": 30, "900 K": 60}, "doping_at_that_power_factor_per_cm3": {"300 K": 8e+20, "600 K": 1e+21, "900 K": 1e+21}, "seebeck_coefficient_at_that_power_factor_microvolt_per_K": {"300 K": -44, "600 K": -77, "900 K": -108}, "with_a_coefficient_of_at_least_100_microvolt_per_K": {"highest_power_factor_over_relaxation_time_1e10_W_per_m_K2_s": {"300 K": 3.7, "600 K": 26}, "doping_at_that_power_factor_per_cm3": {"300 K": 5e+19, "600 K": 4e+20}, "seebeck_coefficient_at_that_power_factor_microvolt_per_K": {"300 K": -101, "600 K": -101}}, "gap_of_these_bands_eV": 1.62}, "ground_state": {"method": "r²SCAN+rVV10", "program": "dft", "energy_above_hull_meV_per_atom": 130, "magnetic_order": "none"}, "notes_on_the_results": {"notes": ["The bands have a gap of 1.62 eV, against a gap of 1.70 eV without spin–orbit coupling.", "Within 0.3 eV of their bottom, the conduction bands have minima at a point near k = (0.4, 0.5, 0) (2 valleys, in one spin–orbit branch) and at a point near k = (0.4, 0.5, 0) (2 valleys, in one spin–orbit branch, 0.15 eV higher). Here k is in the reciprocal axes of the conventional cell. Valleys with a barrier of under 15 meV between them count as one. Where the coupling parts the spins, a valley that is named for a point may lie beside it.", "The undoped values hang on the gap, and the coefficient above all on the assumption that electrons and holes have the same relaxation time. At 900 K they hold only for a perfect crystal, since a real one's defects can outnumber so few carriers. At 900 K the coefficient can be tens of μV/K off, since the sums count no state over 18 kT from the Fermi level. At 300 and 600 K the gap is too wide for the sums to give them.", "The highest power factor is sought among the dopings of 10¹⁷ to 10²¹ per cm³ that give the coefficient the carriers' own sign, and leave the Fermi level within 0.5 eV of the gap. At 900 K it is still rising at one of those limits. At 300 and 600 K its coefficient is under 100 μV/K in size, so the carriers' own conduction of heat would leave a poor thermoelectric.", "The remaining notes are on the crystal's structure and ground state.", "Another structure of this formula, a measured one (COD 1100021) in space group P4/nmm, lies 91 meV per atom below the crystal."], "on_the_method": {"known_error": "In our only tests with gaps over 1 eV in r²SCAN, on three oxides and TiCoSb, whose gaps reach 2.2 eV, it fell short of all 14 measured coefficients, typically by a third."}}, "run_times": {"this_property": ["r²SCAN single point, 2 runs (4 atoms): 3 s (120 k-points) and 7 s (490 k-points) on 4 vCPUs (Intel Xeon 6975P-C).", "r²SCAN single point with band energies, 3 runs (4 atoms, 120 k-points): from 3 s (bands at 20 k-points) to 8 s (bands at 151 k-points) on 4 vCPUs, summing to 15 s.", "r²SCAN+SOC single point with band energies, 2 runs (4 atoms, 120 k-points): 12 s (bands at 33 k-points) and 22 s (bands at 96 k-points) on 4 vCPUs (AMD EPYC).", "r²SCAN+SOC single point with band energies, 2 runs (4 atoms, 120 k-points): 12 s (bands at 227 k-points) and 15 s (bands at 196 k-points) on 16 vCPUs (AMD EPYC).", "BoltzTraP2, band interpolation and Boltzmann transport (4 atoms, 8 bands, 512 irreducible k-points): 34 s on 4 vCPUs (AMD EPYC).", "BoltzTraP2, band interpolation and search for valleys (4 atoms, 8 bands, 512 irreducible k-points): 30 s on 4 vCPUs (AMD EPYC).", "Together these used 15 vCPU-minutes."]}}